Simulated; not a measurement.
{"formula": "Ba2Ag4ZnIn3", "space_group": "P-4m2", "property": "Bader charges", "method": {"name": "r²SCAN, with Bader's analysis of the density", "program": "our DFT code", "known_error": "In our tests on over 100 crystals, our DFT code's and VASP's mean charges of an element differed by 0.01 e in the median, and by about 0.3 e at most, in perchlorates, where our DFT code's match a calculation with all the electrons."}, "notes": ["Sites are numbered by element in the order of the structure's list, and are given only where an element's atoms differ by 0.05 e or more.", "A Bader charge is not an oxidation state: in a salt it's usually smaller, and in an alloy it also counts how the atoms share the space.", "Our own script averages the atoms' charges, and gives any maximum of the density on a bond between two like atoms of a non-metal or metalloid to those atoms.", "Electrons between the atoms, as in an electride, count as an atom's unless the density has a maximum there."], "values": {"mean_charges_e": {"Ba": 1.29, "Ag": -0.63, "Zn": -0.01, "In": -0.01}, "charges_of_unlike_sites_e": {"Ag1": -0.56, "Ag2": -0.57, "Ag3": -0.7}, "mean_basin_volumes_Å3": {"Ba": 28.5, "Ag": 26.4, "Zn": 21.1, "In": 26.4}}, "structure": {"cell": {"a": 4.927, "c": 10.821}, "sites": [["Ba", "2g", 0, 0.5, 0.2519], ["Ag", "1a", 0, 0, 0], ["Ag", "1b", 0.5, 0.5, 0], ["Ag", "2g", 0, 0.5, 0.6183], ["Zn", "1c", 0.5, 0.5, 0.5], ["In", "1d", 0, 0, 0.5], ["In", "2g", 0, 0.5, 0.8765]], "relaxed_in": "r²SCAN", "starting_structure": "a calculated one from the Alexandria database"}, "ground_state": {"method": "r²SCAN", "program": "our DFT code", "energy_above_hull_meV_per_atom": 64, "magnetic_order": "none"}, "run_times": {"this_property": ["Our DFT code, r²SCAN single point with Bader charges (10 atoms, 384 k-points): 29 s on 4 vCPUs (AMD EPYC)."]}}